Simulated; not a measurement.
{"formula": "C5H11O6P", "space_group": "P-1", "property": "refractive index and optical absorption", "method": {"name": "r²SCAN+rVV10 by independent particles, moved to HSE06's gap, without excitons, local fields, phonons or spin–orbit coupling", "program": "dft", "known_error": "In our tests on three crystals of molecules or rare-gas atoms the refractive index was 6 to 9% too high, partly because their relaxed cells are denser than the measured ones."}, "notes": ["The onsets rest on HSE06's gap, which is too narrow in such crystals, and leave out excitons, which lower a real edge and so take back much of that error, or reverse it. In our two tests, that gap lay 0.3 and 0.4 eV above the measured edge of absorption.", "Coordinates of k are in the reciprocal axes of the conventional cell.", "The remaining notes are on the crystal's structure and ground state.", "In a crystal of molecules, the gap in r²SCAN+rVV10 was typically 35 to 45% narrower than by G₀W₀ in our tests."], "structure": {"cell": {"a": 6.725, "b": 6.943, "c": 8.868, "alpha": 89.44, "beta": 77.58, "gamma": 80.36}, "sites": [["C", "2i", 0.0417, 0.3705, 0.248], ["C", "2i", 0.0508, 0.2172, 0.3725], ["C", "2i", 0.181, 0.5272, 0.7406], ["C", "2i", 0.2126, 0.6444, 0.1719], ["C", "2i", 0.3027, 0.167, 0.0641], ["H", "2i", 0.005, 0.7117, 0.5133], ["H", "2i", 0.0746, 0.7469, 0.1608], ["H", "2i", 0.1905, 0.4298, 0.8365], ["H", "2i", 0.2079, 0.1396, 0.3622], ["H", "2i", 0.2397, 0.4479, 0.63], ["H", "2i", 0.2887, 0.5776, 0.0588], ["H", "2i", 0.295, 0.0277, 0.1215], ["H", "2i", 0.3175, 0.7221, 0.2152], ["H", "2i", 0.3408, 0.1395, 0.9399], ["H", "2i", 0.4208, 0.2356, 0.0996], ["H", "2i", 0.4852, 0.8532, 0.4072], ["P", "2i", 0.3097, 0.8474, 0.6434], ["O", "2i", 0.0743, 0.9268, 0.6474], ["O", "2i", 0.1061, 0.2916, 0.0974], ["O", "2i", 0.1663, 0.4996, 0.2837], ["O", "2i", 0.3122, 0.6699, 0.7544], ["O", "2i", 0.4067, 0.0043, 0.6946], ["O", "2i", 0.4121, 0.759, 0.4792]], "relaxed_in": "r²SCAN+rVV10", "starting_structure": "a measured one from the Crystallography Open Database"}, "values": {"refractive_index_at_long_wavelengths": 1.54, "electronic_permittivity": 2.36, "refractive_index_at_589_nm": 1.54, "refractive_index_at_589_nm_by_polarisation": {"at 42° from a": 1.52, "at 23° from c": 1.53, "at 32° from b": 1.58}, "birefringence_at_long_wavelengths": 0.059, "birefringence_at_589_nm": 0.06, "abbe_number": 84, "onset_of_direct_absorption_at_1_per_μm_eV": 7.41, "onset_above_band_gap_eV": 0.3, "onset_of_direct_absorption_at_10_per_μm_eV": 9.2, "direct_absorption_at_589_nm_per_μm": 0, "efficiency_of_an_ideal_solar_cell_0.5_μm_thick_by_direct_absorption_percent": 0.0}, "ground_state": {"method": "r²SCAN+rVV10", "program": "dft", "energy_above_hull_meV_per_atom": 203, "magnetic_order": "none"}, "notes_on_the_results": {"notes": ["Every transition is moved up by 1.28 eV, which makes the least direct gap 7.33 eV, as in HSE06. The band gap in HSE06 is 7.12 eV, and without phonons nothing is absorbed between the two.", "The transition across r²SCAN+rVV10's least direct gap, at a point near k = (0.2, 0.03, 0.19), is weak: its Kane energy 2|p|²/m is 0.02 eV, as a mean over polarisations. No transition at that point up to 3.0 eV higher has a mean Kane energy of 1 eV.", "Some polarisation reaches 1 per μm at 7.37 eV, and each has done so by 8.05 eV. But they don't all reach it at once until 8.26 eV."]}, "run_times": {"this_property": ["HSE06 single point with band energies (46 atoms, 18 k-points, bands at 7 k-points): 22 s on 16 vCPUs (AMD EPYC).", "r²SCAN+rVV10 single point with independent-particle optics (46 atoms, 48 k-points, 24-point k-mesh for the optics, 181 bands, k·p interpolation between the k-points): 34 s on 16 vCPUs (AMD EPYC).", "r²SCAN+rVV10 single point with independent-particle optics (46 atoms, 48 k-points, 1 k-point for the optics, 76 empty bands): 21 s on 16 vCPUs (AMD EPYC).", "Together these used 21 vCPU-minutes."]}}